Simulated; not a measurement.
{"material": "Fm-3m TaN(100) on Pm-3n Mo₃Ga(100)", "family": "joints between two conductors", "design": {"substrate": "Mo3Ga", "film": "TaN Fm-3m", "fit": 1}, "method": "One abrupt interface between two stoichiometric slabs in vacuum, at 0 K, with the film strained to the substrate. Indices are on the axes of each space group's standard setting. Each crystal was relaxed beforehand in r²SCAN+rVV10 in VASP. The learned potential PET-MAD ranked its faces and endings, and with D3 chose the arrangement, and but for magnetic metals and some other magnets set the film's thinning and inner displacements and each slab's far face, which DFT holds as they are. r²SCAN+rVV10 in our DFT code (PAW, 480 eV, dipole correction) relaxed up to 6 Å on each side of the interface, and the same atoms of each slab alone, for up to three pairs of endings. The values are those of the pair with the highest work of separation less the cost of its two cuts, which is the potential's less what the bare slabs gain in DFT.", "check_against_measurements": {"summary": "The works were compared with published values for 30 pairs. The 6 pairs of solid elements, whose values rest on estimated surface energies, were 0.27 J/m² off (root mean square), but the 24 of a metal on a carbide, nitride or boride, mostly measured as liquid drops and then raised by 28% (the median by which the solid metals' calculated surface energies exceed their liquids' measured surface tensions), were 1.3 J/m² too high on average, and their differences hardly beat predicting none (1.15 against 1.26 J/m²). The work functions of 41 faces, nearly all of elements, were 0.31 eV off, and 0.11 eV too low on average. Works between other compounds, and the distance, are unchecked. About a fifth of the library was added after this comparison: most of its magnets, ordered alloys and semimetals, every crystal of over 24 atoms, and those with Pr, Nd or a noble gas.", "properties": {"work of separation": {"bar": "missed, with an error in a change of 1.18 J/m², against a bar of 0.45 and 1.44 for predicting no change", "least_change_taken_as_resolved": "1.45 J/m²"}, "contact potential": {"bar": "missed, with an error in a change of 0.41 eV, against a bar of 0.30 and 0.82 for predicting no change", "least_change_taken_as_resolved": "0.45 eV"}}}, "warnings": ["Nothing tests how far the two crystals would react in time, or whether this interface could be grown. Other faces, endings or oxygen contents can give very different values."], "substrate": {"formula": "Mo3Ga", "space_group": "Pm-3n", "lattice_lengths_A": [4.935, 4.935, 4.935], "face": "(100)", "cells_in_the_ending": 1, "outer_planes_before_relaxing": "Mo, Mo₂Ga at 1.2 Å, Mo at 2.5 Å", "on_the_relaxed_bare_face": "each element's outermost atom lies at a depth of 0.0 Å for Mo and 1.0 Å for Ga", "bare_work_function_eV": 3.95}, "film": {"formula": "TaN", "space_group": "Fm-3m", "lattice_lengths_A": [4.389, 4.389, 4.389], "face": "(100)", "cells_in_the_ending": 1, "outer_planes_before_relaxing": "TaN, TaN at 2.2 Å", "on_the_relaxed_bare_face": "each element's outermost atom lies at a depth of 0.0 Å for N and 0.4 Å for Ta", "note": "The lattice lengths are the unstrained crystal's, and the bare levels the strained film's.", "bare_work_function_eV": 3.16}, "fit": "5 cells of TaN(100) on 2 of Mo₃Ga(100), with [031] along [011], in 48.7 Å² and 100 atoms; the film is strained by +0.6% and +0.6% in the plane and +0.0% along its normal", "values": {"work_of_separation_J_per_m2": 3.3, "shortest_distance_across_A": 2.17, "contact_potential_eV": -0.78}, "standard_errors": {}, "definitions": {"work_of_separation_J_per_m2": "The energy to part the interface into two relaxed slabs, with the film still strained.", "shortest_distance_across_A": "The shortest distance between an atom of the substrate and one of the film.", "contact_potential_eV": "The film's work function less the substrate's, on the bare faces that join."}, "search": ["the learned potential PET-MAD, with D3's dispersion, relaxed 32 placings of 2 pairs of endings, and has a work of separation of 3.10 J/m² for this one", "Mo₃Ga ends, before relaxing and in one cell of its face, in Mo, Mo₂Ga at 1.2 Å, Mo at 2.5 Å", "TaN ends, before relaxing and in one cell of its face, in TaN, TaN at 2.2 Å"], "other_endings": ["in the same DFT with Mo₃Ga ending in Mo₂Ga, Mo at 1.2 Å, Mo₂Ga at 2.5 Å, which ranks 0.30 J/m² behind: contact potential −1.56 eV and work of separation 3.01 J/m², with a bare work function of 4.73 eV for Mo₃Ga and N–Mo nearest across (its joined cell's furthest atom, of Ta, moved 0.89 Å)"], "bonding": "shortest distance across 2.17 Å (N–Mo, the film's atom first); contacts within 1.17 times their covalent radii and 0.7 Å of both atoms' shortest: N–Mo 4.1 per nm² at 2.17 Å, Ta–Mo 20.5 per nm² at 2.60–3.23 Å, Ta–Ga 8.2 per nm² at 2.95–3.24 Å", "structure": {"cell_A": [[4.935, 4.935, 0.0], [-4.935, 4.935, 0.0], [0.0, 0.0, 38.4]], "symbols": "Mo Mo Ga Mo Mo Mo Ga Mo Mo Mo Ga Mo Mo Mo Ga Mo Mo Mo Ga Mo Mo Mo Ga Mo Mo Mo Ga Mo Mo Mo Ga Mo Mo Mo Ga Mo Mo Mo Ga Mo Ta N Ta N Ta N Ta N Ta N Ta N Ta N Ta N Ta N Ta N Ta N Ta N Ta N Ta N Ta N Ta N Ta N Ta N Ta N Ta N Ta N Ta N Ta N Ta N Ta N Ta N Ta N Ta N Ta N Ta N", "substrate_atoms": 40, "positions_from_the_learned_potential_A": [[-3.71, 4.93, 7.38], [-1.23, 4.94, 7.38], [2.46, 2.47, 7.03], [-0.0, 2.46, 8.24], [-2.47, 6.18, 9.57], [2.47, 3.69, 9.57], [-4.93, 4.93, 9.67], [-0.0, 2.47, 10.79], [-3.7, 4.94, 12.04], [-1.23, 4.94, 12.04], [2.47, 2.47, 12.04], [0.0, 2.47, 13.25], [-2.47, 6.18, 14.51], [2.46, 3.68, 14.51], [-0.0, 9.87, 14.49], [0.01, 2.47, 15.7], [-3.68, 4.95, 16.92], [-1.24, 4.95, 16.96], [2.47, 2.47, 17.27], [-0.15, 2.22, 18.12], [1.23, 4.93, 7.38], [3.71, 4.94, 7.38], [2.46, 7.4, 7.03], [-0.0, 7.4, 8.24], [2.47, 6.18, 9.57], [-2.47, 3.69, 9.57], [0.0, 4.93, 9.67], [-0.0, 7.4, 10.79], [1.23, 4.94, 12.04], [3.7, 4.94, 12.04], [2.47, 7.4, 12.04], [-0.0, 7.4, 13.25], [2.46, 6.17, 14.48], [-2.47, 3.7, 14.49], [-0.0, 4.93, 14.49], [-0.01, 7.4, 15.69], [1.23, 4.92, 16.95], [3.68, 4.91, 16.93], [2.47, 7.4, 16.95], [0.15, 7.66, 18.12], [-1.08, 1.89, 31.01], [-2.06, 3.87, 31.37], [-2.01, 3.9, 29.09], [-1.02, 1.93, 28.84], [-1.07, 1.91, 26.64], [-2.07, 3.87, 26.84], [-1.85, 3.87, 24.6], [-0.82, 1.92, 24.44], [-1.12, 2.02, 22.28], [-2.0, 4.0, 22.37], [-2.05, 3.97, 19.4], [-1.05, 2.03, 20.15], [-3.05, 5.84, 31.01], [0.9, 2.88, 31.37], [0.95, 2.91, 29.09], [-2.99, 5.88, 28.84], [-3.05, 5.85, 26.64], [0.89, 2.89, 26.84], [1.06, 3.03, 24.58], [-2.95, 5.87, 24.47], [-2.9, 6.0, 22.29], [0.89, 2.87, 22.35], [1.08, 3.2, 20.16], [-2.98, 5.77, 20.23], [2.87, 3.86, 31.01], [1.89, 5.84, 31.37], [1.94, 5.87, 29.09], [2.93, 3.9, 28.84], [2.87, 3.88, 26.64], [1.87, 5.85, 26.84], [2.06, 6.09, 24.62], [2.95, 4.14, 24.46], [2.89, 3.86, 22.32], [1.94, 5.87, 22.43], [2.07, 5.92, 19.41], [2.96, 4.11, 20.25], [0.9, 7.81, 31.01], [4.85, 4.85, 31.37], [-0.03, 9.82, 29.09], [0.96, 7.85, 28.84], [0.9, 7.83, 26.64], [4.83, 4.86, 26.84], [0.02, 9.82, 24.63], [1.01, 7.95, 24.42], [1.09, 7.87, 22.22], [4.92, 4.92, 22.32], [4.93, 4.94, 19.77], [1.05, 7.84, 20.14], [-0.09, 4.85, 31.01], [-1.08, 6.83, 31.37], [-1.02, 6.86, 29.09], [-0.03, 4.89, 28.84], [-0.09, 4.87, 26.64], [-1.09, 6.84, 26.84], [-1.06, 7.07, 24.61], [0.05, 5.1, 24.55], [-0.03, 4.83, 22.43], [-0.86, 6.9, 22.39], [-1.1, 6.71, 20.17], [-0.01, 4.95, 20.32]], "relaxed_positions_A": [[-3.71, 4.93, 7.38], [-1.23, 4.94, 7.38], [2.46, 2.47, 7.03], [-0.0, 2.46, 8.24], [-2.47, 6.18, 9.57], [2.47, 3.69, 9.57], [-4.93, 4.93, 9.67], [-0.0, 2.47, 10.79], [-3.7, 4.94, 12.04], [-1.23, 4.94, 12.04], [2.47, 2.47, 12.04], [-0.0, 2.46, 13.27], [-2.48, 6.18, 14.52], [2.48, 3.69, 14.52], [-0.0, 9.87, 14.48], [0.02, 2.47, 15.7], [-3.67, 4.96, 16.91], [-1.24, 4.95, 16.96], [2.47, 2.47, 17.32], [-0.2, 2.18, 18.13], [1.23, 4.93, 7.38], [3.71, 4.94, 7.38], [2.46, 7.4, 7.03], [-0.0, 7.4, 8.24], [2.47, 6.18, 9.57], [-2.47, 3.69, 9.57], [0.0, 4.93, 9.67], [-0.0, 7.4, 10.79], [1.23, 4.94, 12.04], [3.7, 4.94, 12.04], [2.47, 7.4, 12.04], [0.0, 7.41, 13.27], [2.45, 6.16, 14.49], [-2.45, 3.71, 14.49], [0.0, 4.94, 14.49], [-0.02, 7.4, 15.7], [1.25, 4.92, 16.96], [3.67, 4.92, 16.91], [2.47, 7.4, 16.94], [0.2, 7.71, 18.13], [-1.05, 1.94, 31.0], [-2.04, 3.92, 31.36], [-1.98, 3.95, 29.08], [-0.99, 1.98, 28.83], [-1.05, 1.96, 26.62], [-2.05, 3.93, 26.83], [-2.01, 3.78, 24.58], [-0.81, 1.95, 24.34], [-1.19, 2.02, 22.23], [-1.96, 4.06, 22.37], [-2.06, 3.97, 19.44], [-1.03, 2.06, 20.14], [-3.03, 5.89, 31.0], [0.92, 2.93, 31.36], [0.98, 2.96, 29.08], [-2.97, 5.93, 28.83], [-3.02, 5.9, 26.62], [0.91, 2.94, 26.83], [1.14, 2.9, 24.62], [-2.92, 5.75, 24.39], [-2.95, 6.08, 22.24], [0.82, 2.94, 22.4], [1.1, 3.14, 20.18], [-2.95, 5.76, 20.2], [2.89, 3.91, 31.0], [1.91, 5.89, 31.36], [1.97, 5.92, 29.08], [2.95, 3.95, 28.83], [2.9, 3.93, 26.62], [1.9, 5.9, 26.83], [2.03, 6.09, 24.6], [2.97, 4.14, 24.4], [2.92, 3.81, 22.26], [1.94, 5.82, 22.39], [2.06, 5.91, 19.44], [2.96, 4.11, 20.21], [0.92, 7.86, 31.0], [4.87, 4.9, 31.36], [-0.01, 9.87, 29.08], [0.98, 7.9, 28.83], [0.92, 7.88, 26.62], [4.86, 4.91, 26.83], [0.04, 9.89, 24.63], [0.81, 7.91, 24.35], [1.17, 7.87, 22.23], [4.94, 4.94, 22.27], [4.94, 4.94, 19.88], [1.03, 7.81, 20.14], [-0.07, 4.9, 31.0], [-1.05, 6.88, 31.36], [-1.0, 6.91, 29.08], [-0.01, 4.94, 28.83], [-0.06, 4.92, 26.62], [-1.06, 6.89, 26.83], [-1.15, 6.99, 24.62], [-0.01, 4.94, 24.56], [-0.01, 4.91, 22.43], [-0.84, 6.92, 22.39], [-1.09, 6.74, 20.16], [0.01, 4.95, 20.31]], "largest_force_eV_per_A": 0.039}, "run_times": ["structure search with the learned potential PET-MAD and D3 (100 atoms): 247 s on 16 vCPUs (AMD EPYC).", "r²SCAN+rVV10 relaxation of a slab in our DFT code, 5 runs (40 to 100 atoms): 43 to 238 s each on 16 vCPUs (AMD EPYC).", "r²SCAN+rVV10 single point of a slab in our DFT code, 5 runs (40 to 100 atoms): 51 to 239 s each on 16 vCPUs (AMD EPYC, Intel Xeon)."]}